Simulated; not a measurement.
{"step": "RuOF* → RuO* + F*", "face": "Ru(0001)", "about": "Part of a network of reactions for the thermal atomic layer deposition of Ru on itself. The slab was cut from the crystal at rev-vdW-DF2's lattice (a = 2.711, c = 4.276 Å), and is 6.4 Å thick, with its lowest 50% of atoms held. In rev-vdW-DF2's tests of this slab with Cl, CO and an adatom, a finer k-mesh than the energies' moved an energy of adsorption by up to 0.01 eV (0.5%), a wider cell (where the site was the same) by 0.01 eV (0.6%), and more held layers by 0.07 eV (3.3%), where the percentages are of those energies' mean size.", "method": "Plane-wave PAW DFT in our DFT code. rev-vdW-DF2 made the structures and vibrations, from starts that learned potentials proposed, and r²SCAN+rVV10, optB88-vdW and RPBE are single points on those structures. optB88-vdW is close kin to rev-vdW-DF2, so their agreement shows little, and RPBE has no dispersion, so it binds large fragments too weakly. A star marks what is adsorbed. Each fragment is alone in its cell on a clean face, where a film that grows is crowded and rough. Energies are electronic, with no zero-point energy unless they say so. The slab is Ru64, with its lowest 32 atoms held, in a cell of 1.02 nm² by 22.5 Å, with a dipole correction. Its k-mesh is 2×2 shifted for structures and 3×3 shifted for energies, which are extrapolated from a Gaussian smearing of 0.2 eV. Each energy had a search for lower electronic states. rev-vdW-DF2's also tested for a magnet, and the other methods have spin only where it found one. Wavenumbers are with the slab held still, so by the reduced mass the stretch of a bond to one of its atoms is too low, by up to about half where that atom is much the lighter. Reactants and products are each at their lowest found, and apart, from runs that aren't among those timed here. Atoms count as bonded within 1.22 times the sum of their covalent radii plus 0.1 Å, and hollows of different stacking aren't told apart.", "search": "The learned potential PET-MAD began 18 scans and 40 guesses with the bonds half made, and refined the lowest, which it also tried at 24 other places. Another learned potential climbed from 32 copies of the lowest tops. DFT tried 2 of the lowest paths, and a lower one may exist. Moves between sites and conformers are taken to be faster than the step. One calculator jumped between all these structures, which is the likely cause of any warning on its trajectory's energy.", "known_errors": ["Against 15 barriers of small molecules on Ru, Rh, Ir and NiAl, derived from measurements (three are those of functionals that match molecular beams, one of them RPBE), the mean absolute error was 0.41 eV (46% of the mean size) in rev-vdW-DF2, 0.50 (55%) in r²SCAN+rVV10, 0.35 (39%) in optB88-vdW and 0.16 (18%) in RPBE. On average rev-vdW-DF2 put the 7 from the gas 0.56 eV (77%) too low, the 5 splittings on the surface 0.29 eV (31%) too low and the 3 recombinations 0.28 eV (22%) too high. In rev-vdW-DF2, 29 differences between them of over 0.2 eV (0.87 on average) were 58% off, and 86% had the right sign. So rev-vdW-DF2 missed our pass mark (0.2 eV and 25%, with differences under 50% off and 85% right in sign). RPBE met it. Trends between faces are barely tested. No measured case had a halogen, a precursor or a large ligand, or was on Mo or a silicide.", "In all 26 whole reactions that were checked against tabulated enthalpies (of metal halides, carbonyls and RuO₄), all four methods put the way from the gaseous precursor to the film too far uphill, by a mean 1.6 to 1.9 eV a molecule (47% to 57% of the mean size). Their spread doesn't show this error, and how it's shared among the steps is unknown.", "A random 162 steps were searched again on PET-MAD alone, about three times as hard and from another seed. In rev-vdW-DF2 its top was over 0.1 eV lower (about 14% of a typical barrier) in 24, and that much higher in 11. Only 10 of the lower ones were converged saddles that lead to the products, and those were at most 0.5 eV lower.", "As a test of the program alone, VASP made r²SCAN+rVV10 single points on the same structures for 1099 steps of smaller fragments without spin. Its barriers differed from our DFT code's by a mean 0.004 eV (0.6% of their mean size), and by at most 0.03."], "outcome": "The top is a saddle that was converged on DFT's forces, with a negative curvature along its mode. DFT relaxations from its two sides gave the structures before and after it. Those could stop at 0.05 eV/Å, so either may be a shelf and no true minimum.", "top_above_the_reactants_eV": {"rev-vdW-DF2": 0.83, "r²SCAN+rVV10": 0.77, "optB88-vdW": 0.82, "RPBE": 0.98, "range": "0.21 eV, 25% of their mean size (0.06 eV without RPBE)"}, "reaction_energy_eV": {"rev-vdW-DF2": 0.42, "r²SCAN+rVV10": 0.41, "optB88-vdW": 0.41, "RPBE": 0.38, "range": "0.04 eV, 10% of their mean size (0.01 eV without RPBE)", "signs": "agree"}, "rates": {"about": "By transition-state theory, at kT/h over the highest in free energy of the top and the two sides, with no tunnelling, diffusion or count of equivalent paths. Where two fragments meet, a constant is per site, and is to be multiplied by both coverages. The adsorbate's atoms vibrate harmonically on a rigid slab, with imaginary modes and those under 50 cm⁻¹ raised to that, which understates the entropy of what is loosely bound.", "°C": [200, 300, 400], "forward": {"rev-vdW-DF2_zero_point_change_to_the_top_eV": -0.02, "rev-vdW-DF2_prefactor_over_the_top_at_300_°C_per_s": "4.2e+12", "log10_rate_constant_per_s": {"rev-vdW-DF2": [4.0, 5.5, 6.6], "r²SCAN+rVV10": [4.6, 6.0, 7.0], "optB88-vdW": [4.1, 5.6, 6.7], "RPBE": [2.4, 4.2, 5.5], "range": [2.2, 1.8, 1.5], "range_without_RPBE": [0.6, 0.5, 0.4]}}, "backward": {"rev-vdW-DF2_zero_point_change_to_the_top_eV": -0.01, "rev-vdW-DF2_prefactor_over_the_top_at_300_°C_per_s": "1.6e+12", "log10_rate_constant_per_s": {"rev-vdW-DF2": [7.8, 8.6, 9.1], "r²SCAN+rVV10": [8.4, 9.0, 9.5], "optB88-vdW": [7.9, 8.6, 9.2], "RPBE": [5.8, 6.9, 7.7], "range": [2.6, 2.1, 1.8], "range_without_RPBE": [0.6, 0.4, 0.4]}}}, "in_rev-vdW-DF2": {"apart": {"RuOF*": "Ru to 3 Ru; O to 1 Ru", "RuO*": "Ru to 3 Ru", "F*": "F to 3 Ru"}, "along_the_path": {"before": {"eV_against_the_top_on_the_structures_mesh": -0.71, "parting_Ru1–F2_Å": 2.04, "bonded": "Ru to 3 Ru; F to 1 Ru; O to 1 Ru"}, "top": {"eV_against_the_top_on_the_structures_mesh": 0.0, "parting_Ru1–F2_Å": 3.05, "bonded": "Ru to 3 Ru; F to 1 Ru; O to 1 Ru"}, "after": {"eV_against_the_top_on_the_structures_mesh": -0.14, "parting_Ru1–F2_Å": 3.95, "bonded": "Ru to 3 Ru; F to 3 Ru; O to 1 Ru"}}, "at_the_top": {"bonds_to_the_slab_Å": {"Ru1–Ru(s)": [2.35, 2.38, 2.61], "F2–Ru(s)": [2.06], "O3–Ru(s)": [1.98]}, "own_bonds_Å": {"Ru1–O3": 1.83}, "bader_charge_e": -0.96, "bader_charges_e": {"Ru1": 0.47, "F2": -0.65, "O3": -0.78}, "work_function_eV": {"clean": 5.3, "with_it": 5.31}, "d_band_centre_of_the_bonded_atoms_when_clean_eV": -1.46, "largest_move_of_a_slab_atom_Å": 0.18, "wavenumbers_cm-1": "125i 75 99 109 159 190 381 388 649", "structure_Å": "Ru1 0.00 0.00 1.79; F2 0.93 -2.91 1.86; O3 -0.03 1.81 2.08; Ru(s) -1.54 -0.56 0.06; Ru(s) 1.46 -0.51 0.02; Ru(s) -0.04 2.00 0.11; Ru(s) -0.02 -2.84 0.03"}}, "run_times": ["a search for a fragment's poses with the learned potential PET-MAD (67 atoms): 447 s on 16 vCPUs (AMD EPYC).", "a search for a step's saddles with the learned potential PET-MAD (67 atoms): 680 s on 16 vCPUs (AMD EPYC).", "rev-vdW-DF2 search for a saddle and its ends in our DFT code, with the learned potential PET-MAD choosing the steps (67 atoms): 784 s on 16 vCPUs (AMD EPYC).", "rev-vdW-DF2 relaxation of a slab in our DFT code (64 atoms): 29 s on 16 vCPUs (AMD EPYC).", "rev-vdW-DF2 single point on a slab in our DFT code, with a search for lower electronic states, 3 runs (64 to 67 atoms): 16 to 315 s each on 16 vCPUs (AMD EPYC).", "r²SCAN+rVV10 single point on a slab in our DFT code, with a search for lower electronic states, 2 runs (64 to 67 atoms): 130 to 176 s each on 16 vCPUs (AMD EPYC).", "optB88-vdW single point on a slab in our DFT code, with a search for lower electronic states, 2 runs (64 to 67 atoms): 32 to 44 s each on 16 vCPUs (AMD EPYC).", "RPBE single point on a slab in our DFT code, with a search for lower electronic states, 2 runs (64 to 67 atoms): 24 to 41 s each on 16 vCPUs (AMD EPYC).", "searches for saddles and their ends with a learned potential, and not DFT (67 atoms): 12 s on one shared H100.", "rev-vdW-DF2 force constants of an adsorbate by finite differences in our DFT code (67 atoms): 250 s on 16 vCPUs (AMD EPYC)."]}